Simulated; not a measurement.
{"formula": "CaB2O4", "space_group": "Pccn", "property": "elastic stiffness", "method": {"name": "r²SCAN, from the stresses under strains of about 1% with the atoms relaxed, at 0 K", "program": "dft", "known_error": "In our tests of r²SCAN on semiconductors and insulators without moments, the bulk modulus was typically 6% from the measured one (167 crystals), and the shear modulus 4%, mostly too high (57)."}, "notes": ["The constants are the independent ones, in Voigt's notation, with x along a and y in the plane of a and b.", "The first three moduli are a polycrystal's, as Hill's means of Reuss's and Voigt's bounds, and they give the sound speeds and the Debye temperature. The hydrostatic bulk modulus is a single crystal's, in the limit of zero pressure. The minimum conductivity is Cahill's estimate of what vibrations alone would carry in the same solid fully disordered, at high temperature, and isn't the crystal's.", "An elastically stable crystal can still have unstable vibrations.", "The remaining notes are on the crystal's structure and ground state.", "The gap in r²SCAN is typically 20 to 30% too narrow, by our tests."], "values": {"bulk_modulus_GPa": 119, "shear_modulus_GPa": 58.5, "young_modulus_GPa": 151, "poisson_ratio": 0.29, "elastically_stable": true, "elastic_constants_GPa": {"C11": 235, "C12": 102, "C13": 72.9, "C22": 132, "C23": 47.1, "C33": 338, "C44": 38.7, "C55": 92.1, "C66": 39.5}, "density_g_per_cm3": 2.88, "hydrostatic_bulk_modulus_GPa": 111, "bulk_modulus_bounds_GPa": [111, 128], "shear_modulus_bounds_GPa": [50.7, 66.3], "universal_anisotropy_index": 1.7, "bulk_over_shear_modulus": 2.04, "young_moduli_along_x_y_z_GPa": [152, 86.8, 313], "linear_compressibilities_along_x_y_z_per_TPa": [1.0, 6.13, 1.89], "longitudinal_sound_speed_km_per_s": 8.27, "transverse_sound_speed_km_per_s": 4.5, "mean_sound_speed_km_per_s": 5.02, "debye_temperature_K": 686, "minimum_lattice_thermal_conductivity_W_per_m_K": 2.0}, "measured": ["Measured: density 2.88 g/cm³ (calciborite, measured specific gravity).", "Measured: density 2.885 g/cm³ (II, high-pressure form)."], "structure": {"cell": {"a": 8.361, "b": 13.825, "c": 5.008}, "sites": [["Ca", "8e", 0.1159, 0.1435, 0.1219], ["B", "8e", 0.0363, 0.6374, 0.8739], ["B", "8e", 0.2456, 0.5501, 0.1281], ["O", "8e", 0.1006, 0.6093, 0.1126], ["O", "8e", 0.1054, 0.1861, 0.6297], ["O", "8e", 0.1109, 0.6133, 0.6403], ["O", "8e", 0.2416, 0.0091, 0.8779]], "relaxed_in": "r²SCAN", "starting_structure": "a measured one from the Crystallography Open Database"}, "ground_state": {"method": "r²SCAN", "program": "dft", "energy_above_hull_meV_per_atom": 0, "magnetic_order": "none"}, "run_times": {"this_property": ["r²SCAN relaxation in a fixed cell for the elastic constants, 7 runs (56 atoms, 36 k-points): from 32 s (5 steps) to 66 s (6 steps) on 16 vCPUs (AMD EPYC), summing to 4.8 min."]}}